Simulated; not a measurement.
{"formula": "TiNb4S8", "space_group": "P6_3/mmc", "property": "magnetic ground state among collinear orders", "method": {"name": "r²SCAN", "program": "dft", "known_error": "On metals with no moment on V to Ni or in an f shell in our tests, it told rightly whether a magnet has a net moment or is an antiferromagnet in 4 of 7, gave moments to 7 of 18 that have no magnetic order, and made weak magnets' moments several times too large. Its competing phases and elements may have used one too. Put on one zero, their energies agreed within 0.13 meV per atom in nine of ten, but about one magnetic run in fifty ended in another state."}, "notes": ["The moments are spins alone, and a site's is that within a sphere whose radius is about 0.4 of its atom's shortest bond.", "The polarisation is averaged over about 0.1 eV.", "Without a U, r²SCAN can turn an insulating sulfide or selenide with moments into a metal, as r²SCAN did GaV₄S₈ in our tests, though most such metals had no gap in HSE06 either."], "caution": "Some of these results are doubtful; see the notes after them.", "values": {"magnetic_order": "ferromagnetic", "kind_of_order_is_decided_in_this_method": true, "net_moment_μB_per_formula_unit": 0.18, "magnetisation_T": 0.009, "site_moments_μB": {"Ti": [0.39, 0.0]}, "spin_polarisation_at_fermi_level_percent": 67, "list_of_orders": [{"order": "parallel spins", "energy_meV_per_magnetic_atom": -11.0}, {"order": "parallel spins (0.1 μB on Ti)", "energy_meV_per_magnetic_atom": 0}, {"order": "no moments", "energy_meV_per_magnetic_atom": 0.5}, {"order": "spins opposed in half of the Ti–Ti pairs at 6.14 Å", "energy_meV_per_magnetic_atom": 1.4}]}, "structure": {"cell": {"a": 6.681, "c": 12.318}, "sites": [["Ti", "2a", 0, 0, 0], ["Nb", "2b", 0, 0, 0.25], ["Nb", "6h", 0.4946, 0.9892, 0.25], ["S", "4f", "1/3", "2/3", 0.1214], ["S", "12k", 0.1666, 0.3332, 0.6224]], "relaxed_in": "r²SCAN", "starting_structure": "a calculated one from the Materials Project"}, "ground_state": {"method": "r²SCAN", "program": "dft", "energy_above_hull_meV_per_atom": 0}, "notes_on_the_results": {"notes": ["By their coarse meshes of k-points, the list's energies can be several meV off.", "DFT often gives a metal weak moments that the real one lacks, so this one's may not be real.", "This is the lowest state found from seven collinear starts. The list's distances and energies, per magnetic atom, are from rougher runs with fewer k-points, on the structure relaxed from parallel spins. With the full k-points, and relaxed only where that promised a gain, the best other state lies 14.7 meV per magnetic atom higher. The atoms that count as magnetic here are half of the Ti."]}}